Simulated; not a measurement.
{"formula": "AgCu3In4Te8", "space_group": "P1", "property": "Bader charges", "method": {"name": "r²SCAN+rVV10, with Bader's analysis of the density", "program": "our DFT code", "known_error": "In our tests on over 100 crystals, our DFT code's and VASP's mean charges of an element differed by 0.01 e in the median, and by about 0.3 e at most, in perchlorates, where our DFT code's match a calculation with all the electrons."}, "notes": ["A Bader charge is not an oxidation state: in a salt it's usually smaller, and in an alloy it also counts how the atoms share the space.", "Our own script averages the atoms' charges, and gives any maximum of the density on a bond between two like atoms of a non-metal or metalloid to those atoms.", "The values leave out spin–orbit coupling.", "The remaining notes are on the crystal's structure and ground state.", "The ground state's two gaps alone don't show whether spin–orbit coupling has inverted the bands.", "r²SCAN+rVV10 puts Cu's and Ag's filled d levels too high, so such a compound's gap is typically 0.6 to 1.1 eV too narrow, and can close.", "With spin–orbit coupling a gap in r²SCAN+rVV10 is usually too narrow, unless the bands are inverted, so it needn't be nearer the real one than the gap without."], "values": {"mean_charges_e": {"Ag": 0.12, "Cu": 0.22, "In": 0.8, "Te": -0.5}, "mean_basin_volumes_Å3": {"Ag": 25.0, "Cu": 17.2, "In": 24.6, "Te": 39.5}}, "structure": {"cell": {"a": 6.255, "b": 7.669, "c": 11.719, "alpha": 77.33, "beta": 74.52, "gamma": 65.94}, "sites": [["Ag", "1a", 0, 0, 0], ["Cu", "1a", -0.002, 0.5024, 0.4978], ["Cu", "1a", 0.7463, 0.1274, 0.3798], ["Cu", "1a", 0.7517, 0.6254, 0.8675], ["In", "1a", 0.2471, 0.3764, 0.1273], ["In", "1a", 0.2506, 0.8768, 0.6197], ["In", "1a", 0.5002, 0.2561, 0.7444], ["In", "1a", 0.4981, 0.7466, 0.2529], ["Te", "1a", 0.0875, 0.813, 0.4357], ["Te", "1a", 0.1013, 0.3305, 0.9322], ["Te", "1a", 0.3682, 0.2085, 0.5452], ["Te", "1a", 0.4005, 0.6872, 0.0475], ["Te", "1a", 0.6386, 0.064, 0.1994], ["Te", "1a", 0.6573, 0.5658, 0.6828], ["Te", "1a", 0.8674, 0.9218, 0.8163], ["Te", "1a", 0.8731, 0.4206, 0.3301]], "relaxed_in": "r²SCAN+rVV10", "starting_structure": "a calculated one from the Materials Project"}, "ground_state": {"method": "r²SCAN+rVV10", "program": "our DFT code", "energy_above_hull_meV_per_atom": 2, "magnetic_order": "none"}, "run_times": {"this_property": ["Our DFT code, r²SCAN+rVV10 single point with Bader charges (16 atoms, 90 k-points): 61 s on 16 vCPUs (Intel Xeon)."]}}